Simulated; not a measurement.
{"formula": "K2NiBr2Cl2", "space_group": "Fmmm", "property": "magnetic ground state among collinear orders", "method": {"name": "r²SCAN+U+rVV10 (U = 2.4 eV on Ni)", "program": "dft", "known_error": "On oxides and halides with a U in our tests, it told rightly whether a magnet has a net moment or is an antiferromagnet in 158 of 184, missed measured ordered moments by 0.3 μB on average, and gave an order to 10 of 11 that really have none. Its competing phases and elements may have used any of our builds. Put on one zero, their energies agreed within 0.13 meV per atom in nine of ten, but about one magnetic run in fifty ended in another state."}, "notes": ["The moments are spins alone, and a site's is that within a sphere whose radius is about 0.4 of its atom's shortest bond.", "In our tests on five chlorides and bromides, the gap in r²SCAN with a U was up to 1.5 eV too narrow."], "caution": "Some of these results are doubtful; see the notes after them.", "structure": {"cell": {"a": 8.067, "b": 9.531, "c": 10.919}, "sites": [["K", "8f", 0.25, 0.25, 0.25], ["Ni", "4a", 0, 0, 0], ["Br", "8h", 0, 0.2608, 0], ["Cl", "8i", 0, 0, 0.2109]], "relaxed_in": "r²SCAN+U+rVV10 (U = 2.4 eV on Ni)", "starting_structure": "a calculated one from the Alexandria database"}, "values": {"magnetic_order": "antiferromagnetic", "kind_of_order_is_decided_in_this_method": true, "net_moment_μB_per_formula_unit": 0.0, "site_moments_μB": {"Ni": [1.66, -1.66], "Br": [0.05, -0.05], "Cl": [0.04, -0.04]}, "list_of_orders": [{"order": "the ground state's order (spins opposed in all of the Ni–Ni pairs at 6.24 Å and none at 6.79 Å)", "energy_meV_per_magnetic_atom": -4.3}, {"order": "spins opposed in none of the Ni–Ni pairs at 6.24 Å and all at 6.79 Å", "energy_meV_per_magnetic_atom": -3.9}, {"order": "spins opposed in all of the Ni–Ni pairs at 6.24 Å and all at 6.79 Å", "energy_meV_per_magnetic_atom": -0.5}, {"order": "parallel spins", "energy_meV_per_magnetic_atom": 0}]}, "ground_state": {"method": "r²SCAN+U+rVV10", "program": "dft", "energy_above_hull_meV_per_atom": 128}, "notes_on_the_results": {"notes": ["By their coarse meshes of k-points, the list's energies can be several meV off.", "Spins are opposed in all of the Ni–Ni pairs at 6.24 Å and in none at 6.79 Å. The spins form alternating (010) layers, 4.8 Å apart. With its spins parallel, the net moment is 2.00 μB per formula unit, which counts the spin outside the spheres too.", "This is the lowest state found from nine collinear starts. The list's distances and energies, per Ni, are from rougher runs with fewer k-points, on one structure close to the final one. With the two compared states relaxed and with the full k-points, this state lies 4.3 meV per Ni below parallel spins.", "The electrons with a U may settle in several states, and this is the lowest that a search found in this cell."]}}